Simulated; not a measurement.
{"title": "Ligand's swap with surface hydrogen, on Ge(100)-(2×1), with one H on each dimer atom: Hf(NMe₂)₄ swaps NMe₂ for the hydrogen of Ge–H", "sort": "ligand's swap with surface hydrogen", "process": "Steps of this sort occur in area-selective deposition. These molecules and this surface are one of many combinations that were calculated for comparison, and need not be a working process.", "equation": "Ge–H* + Hf(NMe₂)₄ → Ge–NMe₂* + HfH(NMe₂)₃", "notation": "A star marks what is bound to the surface. NMe₂ is dimethylamido.", "surface": "Ge(100)-(2×1), with one H on each dimer atom", "molecules": ["Hf(NMe₂)₄, tetrakis(dimethylamido)hafnium (TDMAH)"], "series": [{"series": "on several surfaces: Hf(NMe₂)₄ swaps NMe₂ for the hydrogen of X–H", "what_changes": "the surface", "here": "Ge(100)-(2×1), with one H on each dimer atom"}, {"series": "on Ge(100)-(2×1), with one H on each dimer atom: M(NMe₂)₄ swaps NMe₂ for the hydrogen of Ge–H", "what_changes": "the central atom M", "here": "Hf"}, {"series": "on Ge(100)-(2×1), with one H on each dimer atom: HfL₄ swaps L for the hydrogen of Ge–H", "what_changes": "the ligand L", "here": "NMe₂"}], "method": {"slab": "The slab was cut from the bulk crystal, with 7 atomic layers and an H-capped back. The lowest 2 layers and their H are held. The cell has r²SCAN+rVV10's own lattice constants. For this record DFT relaxed all but the 32 held atoms of the slab's 80 (Ge₅₆H₂₄), in a periodic cell of 11.31 by 11.31 Å at 90° (1.28 nm²) that is 30 Å high.", "dft": "Plane-wave PAW DFT in our DFT code, with a cutoff of 510 eV (around which the plane waves fade out), a 2×2 mesh of k-points shifted from Γ by 0.5 and 0.5 of a step, Gaussian smearing of 0.01 eV and a dipole correction. Each gas is one molecule in a box, at the same cutoff. Structures were converged on r²SCAN+rVV10's own forces, to 0.03 eV/Å unless a doubt says otherwise, by our optimiser, in which a learned potential only chooses the next point. Each energy is then a single point with a search for lower electronic states, magnetic ones included. The values in HSE06-D3(BJ), rev-vdW-DF2, RPBE and ωB97M-V are such single points on r²SCAN+rVV10's structures, and not those methods' own minima or saddles. RPBE has no dispersion term, so can put a state that dispersion binds, as it does a large adsorbed molecule, far too high.", "search": "Paths were searched with the potential PET-MAD (PET-MAD-S 1.6, learned from r²SCAN without spin), with D3(BJ) added. From 2 choices of reacting atoms it relaxed 229 poses with the bonds half made, tried to climb from 15 of them to saddles, and drove the bonds from 52 other starts, and found 5 paths, repeats included. A second learned potential made 78 further searches for saddles and relaxed 200 poses of the adsorbed gas. 3 of the lowest paths were then tried in DFT. The record gives one that runs downhill from the gas if there is one, and otherwise the lowest, preferring those without side reactions. Each saddle has a negative curvature in DFT, and was followed down on both sides. A lower path, or another reaction altogether, may exist. Any barrier between the gas and the path's start wasn't searched for in DFT.", "warnings": "The optimiser's points go through the program's interface for dynamics, which can warn of a trajectory's energy whenever the search jumps to an unrelated structure. A real change of electronic state at a given structure shows against its single point, and is then listed as a doubt."}, "known_errors": ["This sort of step hasn't been checked against measurements. Where 17 of our saddles' energies from the gas were set against experiments, mostly for small molecules on silicon and metals, r²SCAN+rVV10 was off by 0.38 eV on average (70% of their mean size), and too low in 16. On the same structures the error was 0.30 eV (55%) in rev-vdW-DF2, 0.28 eV (51%) in RPBE.", "In 97 random steps of this kind, searched with one potential, a second search with twice the tries found a path more than 0.1 eV lower, or one with no barrier, in 16, where barriers averaged 0.9 eV. Three slower ones hadn't ended, and neither search can find a mechanism that wasn't among its routes.", "On our structures, mostly of non-metals, VASP's single points repeated 133 of r²SCAN+rVV10's barriers to 0.008 eV on average (1% of their mean size), and 159 reaction energies to 0.012 eV (1%). A finer k-mesh moved such values by under 0.01 eV on average (under 1%), and by 0.17 eV at most.", "Energies are electronic ones, extrapolated to no smearing, with no zero-point, thermal or entropy terms and no spin–orbit coupling. They hold for this slab and coverage, and the slab's size wasn't varied for this case."], "doubts": ["Some of these results are doubtful; see the notes after them."], "reacting_bonds": {"site_and_mechanism": "at a GeH bonded to three Ge", "bonds_to_form": ["Ge50–N83", "Hf81–H74"], "bonds_to_break": ["Ge50–H74"], "bonds_free_to_break_or_stay": ["Hf81–N83"]}, "outcome": "Two saddles were found on the path. The path's largest rise is from the adsorbed complex to the products apart.", "values": [{"quantity": "barrier", "definition": "The energy of saddle 2 less that of the adsorbed complex. It's the path's largest rise from a minimum to a later saddle. The path itself starts 0.03 eV above the latter, and no barrier between those two was calculated. In ωB97M-V, another of the path's saddles or minima gives a larger value, which is the one given.", "eV": null}, {"quantity": "saddle's energy from the gas", "definition": "The energy of saddle 2 less that of the reactants apart. It's negative where the saddle lies below the gas's level. In ωB97M-V, another of the path's saddles or minima gives a larger value, which is the one given.", "eV": null}, {"quantity": "reverse barrier", "definition": "The energy of saddle 2 less that of the path's end. It's the largest such rise on the way back from the path's end. In ωB97M-V, another of the path's saddles or minima gives a larger value, which is the one given.", "eV": null}, {"quantity": "largest rise", "definition": "Each method's own largest rise from one state to a later one, between the reactants and the products, among the states that it calculated. In r²SCAN+rVV10 it's from the adsorbed complex to the products apart.", "eV": null}, {"quantity": "adsorption energy", "definition": "The energy of the adsorbed complex less that of the reactants apart. It's negative where the gas binds, before it reacts. Only places near the reacting sites were searched.", "eV": {"r²SCAN+rVV10": -0.69, "HSE06-D3(BJ)": -0.84, "rev-vdW-DF2": -0.61, "RPBE": 0.53, "ωB97M-V": -0.79}, "agreement": "The slab's 4 methods with dispersion agree on the sign, and span 0.23 eV, or 33% of r²SCAN+rVV10's value. RPBE, without dispersion, has the opposite sign to r²SCAN+rVV10."}, {"quantity": "reaction energy", "definition": "The energy of the products apart less that of the reactants apart. It's negative where the step releases energy. The surface after was relaxed from this path's end, and may not be in its lowest form.", "eV": {"r²SCAN+rVV10": 0.89, "HSE06-D3(BJ)": 0.85, "rev-vdW-DF2": 0.87, "RPBE": 1.1, "ωB97M-V": 0.84}, "agreement": "The slab's 4 methods with dispersion agree on the sign, and span 0.05 eV, or 6% of r²SCAN+rVV10's value. RPBE, without dispersion, has the same sign as r²SCAN+rVV10."}, {"quantity": "reaction energy to the lowest product found", "definition": "The same equation's energy, to the lowest product of a separate search over sites and conformers, which a learned potential proposed and DFT relaxed. No path to that product was calculated. This case's series take this value. Its route or site, before it relaxed: at a GeH bonded to three Ge. In it Ge50 is bonded to N92, Ge42, Ge47 and Ge53; N92 is bonded to C93, C91 and Ge50.", "eV": {"r²SCAN+rVV10": 0.81, "HSE06-D3(BJ)": 0.77, "rev-vdW-DF2": 0.79, "RPBE": 1.08, "ωB97M-V": 0.75}, "agreement": "The slab's 4 methods with dispersion agree on the sign, and span 0.06 eV, or 7% of r²SCAN+rVV10's value. RPBE, without dispersion, has the same sign as r²SCAN+rVV10."}, {"quantity": "reaction energy before anything leaves", "definition": "The energy of the path's end less that of the reactants apart.", "eV": {"r²SCAN+rVV10": 0.08, "HSE06-D3(BJ)": -0.09, "rev-vdW-DF2": 0.19, "RPBE": 2.23, "ωB97M-V": -0.11}, "agreement": "The slab's 4 methods with dispersion disagree on the sign, and span 0.30 eV. RPBE, without dispersion, has the same sign as r²SCAN+rVV10."}, {"quantity": "desorption energy of what leaves", "definition": "The energy of the products apart less that of the path's end. It includes the surface's relaxation afterwards, and no barrier to it was searched for.", "eV": {"r²SCAN+rVV10": 0.82, "HSE06-D3(BJ)": 0.94, "rev-vdW-DF2": 0.67, "RPBE": -1.14, "ωB97M-V": 0.96}, "agreement": "The slab's 4 methods with dispersion agree on the sign, and span 0.29 eV, or 35% of r²SCAN+rVV10's value. RPBE, without dispersion, has the opposite sign to r²SCAN+rVV10."}], "notes": ["No rate is given, since the barrier or the vibrations that were calculated don't support one."], "states": {"about": "All of these are r²SCAN+rVV10's, unless a key names another method. An atom's number is its place in the cell, and a bonded neighbour is any atom within about 1.3 times the sum of the covalent radii, which at a saddle can be a mere contact. Energies count from the surface before the step, with any arriving gas far away. An imaginary wavenumber is from DFT's curvature along a direction that the optimiser's model gave, so its size is a lower limit. Stiff vibrations are the harmonic ones above 1300 cm⁻¹, of the atoms around the reacting bonds alone. Bader's charges are left out where their basins were doubtful, and on a slab with covalent bonds between like atoms, where their signs can mislead. Löwdin's are on another scale, and are too positive by the electrons that their orbitals miss, as their mean shows. A slab's gap and edges are those of the whole thin slab at its k-points, surface states and underside included, so they aren't the material's own. Those points omit Γ, so they can overstate even the slab's gap, and serve only to compare states. Where a molecule has no bound empty level, its LUMO is a state of its box. The dipole is the whole cell's, and is positive where its positive end is on top.", "in_order": [{"state": "the surface before the step", "is": "a minimum", "lengths_Å": {"Ge50–H74": 1.54}, "stiff_vibrations_per_cm": [2048, 2056], "bonded_neighbours_Å": {"Ge50": "H74 1.54, Ge42 2.45, Ge47 2.45, Ge53 2.50", "H74": "Ge50 1.54"}, "loewdin_charges_e": {"Ge50": 0.1, "H74": -0.02, "mean of all atoms": 0.03}, "gap_eV": {"r²SCAN+rVV10": 1.39, "HSE06-D3(BJ)": 1.79}, "band_edges_from_the_vacuum_eV": {"r²SCAN+rVV10": {"highest_filled": -4.93, "lowest_empty": -3.54}, "HSE06-D3(BJ)": {"highest_filled": -5.11, "lowest_empty": -3.32}}, "dipole_e_Å": -0.01}, {"state": "the arriving gas", "is": "a molecule of HfC₈H₂₄N₄", "lengths_Å": {"Hf81–N83": 2.03}, "bonded_neighbours_Å": {"Hf81": "N110 2.03, N83 2.03, N92 2.03, N101 2.04", "N83": "C84 1.44, C82 1.45, Hf81 2.03"}, "loewdin_charges_e": {"Hf81": 1.31, "N83": -0.43, "mean of all atoms": 0.04}, "homo_lumo_gap_eV": {"r²SCAN+rVV10": 4.44, "HSE06-D3(BJ)": 4.79}}, {"state": "the adsorbed complex", "is": "a minimum off the path, the lowest that was found with the gas whole, which may lie at another site", "energy_eV": -0.69, "lengths_Å": {"Hf81–N83": 2.04, "Hf81–H74": 3.09, "N83–H74": 2.45}, "bonded_neighbours_Å": {"H74": "Ge50 1.54", "Hf81": "N101 2.03, N110 2.03, N83 2.04, N92 2.04", "N83": "C82 1.44, C84 1.45, Hf81 2.04"}, "loewdin_charges_e": {"H74": -0.03, "Hf81": 1.3, "N83": -0.41, "mean of all atoms": 0.03}, "gap_eV": {"r²SCAN+rVV10": 1.39, "HSE06-D3(BJ)": 1.79}, "dipole_e_Å": 0.14}, {"state": "the path's start", "is": "a minimum", "energy_eV": -0.66, "lengths_Å": {"Ge50–N83": 4.2, "Hf81–H74": 3.06, "Ge50–H74": 1.54, "Hf81–N83": 2.03}}, {"state": "saddle 1", "is": "a saddle", "energy_eV": 0.17, "lengths_Å": {"Ge50–N83": 2.4, "Hf81–H74": 2.3, "Ge50–H74": 1.62, "Hf81–N83": 2.14}, "angles_deg": {"H74–Ge50–N83": 74, "Hf81–N83–Ge50": 97, "Ge50–H74–Hf81": 119, "N83–Hf81–H74": 68}, "imaginary_wavenumber_per_cm": 48, "bonded_neighbours_Å": {"Ge50": "H74 1.62, N83 2.40, Ge42 2.49, Ge47 2.53, Ge53 2.67", "H74": "Ge50 1.62, Hf81 2.30", "Hf81": "N110 2.03, N101 2.03, N92 2.03, N83 2.14, H74 2.30", "N83": "C84 1.46, C82 1.46, Hf81 2.14, Ge50 2.40"}, "loewdin_charges_e": {"Ge50": 0.22, "H74": -0.14, "Hf81": 1.28, "N83": -0.4, "mean of all atoms": 0.03}, "gap_eV": {"r²SCAN+rVV10": 1.37, "HSE06-D3(BJ)": 1.78}, "dipole_e_Å": 0.49}, {"state": "intermediate 1", "is": "a minimum", "energy_eV": 0.14, "lengths_Å": {"Ge50–N83": 2.11, "Hf81–H74": 2.19, "Ge50–H74": 1.72, "Hf81–N83": 2.21}}, {"state": "saddle 2", "is": "a saddle", "energy_eV": 0.26, "lengths_Å": {"Ge50–N83": 1.98, "Hf81–H74": 1.98, "Ge50–H74": 2.37, "Hf81–N83": 2.3}, "angles_deg": {"H74–Ge50–N83": 69, "Hf81–N83–Ge50": 109, "Ge50–H74–Hf81": 107, "N83–Hf81–H74": 70}, "imaginary_wavenumber_per_cm": 39, "bonded_neighbours_Å": {"Ge50": "N83 1.98, Ge47 2.49, Ge42 2.49, Ge53 2.58", "H74": "Hf81 1.98", "Hf81": "H74 1.98, N110 2.02, N101 2.06, N92 2.06, N83 2.30", "N83": "C82 1.47, C84 1.48, Ge50 1.98, Hf81 2.30"}, "loewdin_charges_e": {"Ge50": 0.34, "H74": -0.34, "Hf81": 1.26, "N83": -0.36, "mean of all atoms": 0.03}, "gap_eV": {"r²SCAN+rVV10": 1.28, "HSE06-D3(BJ)": 1.8}, "dipole_e_Å": 0.33}, {"state": "the path's end", "is": "a minimum", "energy_eV": 0.08, "lengths_Å": {"Ge50–N83": 1.95, "Hf81–H74": 1.9, "Ge50–H74": 3.24, "Hf81–N83": 2.56}, "bonded_neighbours_Å": {"Ge50": "N83 1.95, Ge47 2.47, Ge42 2.48, Ge53 2.53", "H74": "Hf81 1.90", "Hf81": "H74 1.90, N110 2.01, N92 2.03, N101 2.07, N83 2.56, C109 2.78", "N83": "C84 1.48, C82 1.48, Ge50 1.95, Hf81 2.56"}, "loewdin_charges_e": {"Ge50": 0.35, "H74": -0.34, "Hf81": 1.19, "N83": -0.38, "mean of all atoms": 0.03}, "gap_eV": {"r²SCAN+rVV10": 1.22, "HSE06-D3(BJ)": 1.8}, "dipole_e_Å": 0.27}, {"state": "the surface after the step", "is": "a minimum", "lengths_Å": {"Ge50–N83": 1.86}, "bonded_neighbours_Å": {"Ge50": "N83 1.86, Ge42 2.45, Ge47 2.45, Ge53 2.53", "N83": "C84 1.45, C82 1.45, Ge50 1.86"}, "loewdin_charges_e": {"Ge50": 0.39, "N83": -0.39, "mean of all atoms": 0.03}, "gap_eV": {"r²SCAN+rVV10": 1.37, "HSE06-D3(BJ)": 1.78}, "band_edges_from_the_vacuum_eV": {"r²SCAN+rVV10": {"highest_filled": -4.7, "lowest_empty": -3.33}, "HSE06-D3(BJ)": {"highest_filled": -4.91, "lowest_empty": -3.13}}, "dipole_e_Å": 0.14}, {"state": "the leaving gas", "is": "a molecule of HfC₆H₁₉N₃", "lengths_Å": {"Hf81–H74": 1.87}, "stiff_vibrations_per_cm": [1629], "bonded_neighbours_Å": {"H74": "Hf81 1.87", "Hf81": "H74 1.87, N101 2.01, N110 2.01, N92 2.01"}, "loewdin_charges_e": {"H74": -0.36, "Hf81": 1.21, "mean of all atoms": 0.04}, "homo_lumo_gap_eV": {"r²SCAN+rVV10": 4.81, "HSE06-D3(BJ)": 5.26}}]}, "structures": {"about": "Positions in Å of the reacting groups and the atoms that hold them, with the vacuum along +z. The slab is periodic in its plane, so two bonded atoms may be printed a cell apart. The minima and saddles are r²SCAN+rVV10's.", "the path's start": "Ge42 7.16 6.98 14.02; Ge47 9.97 9.82 14.03; Ge50 9.03 7.94 15.28; Ge53 10.81 6.19 15.25; H74 8.65 8.27 16.74; Hf81 7.55 8.09 19.59; C82 10.10 6.68 19.87; N83 8.80 6.53 19.24; C84 8.63 5.24 18.62; H85 10.28 5.91 20.63; H86 10.92 6.62 19.13; H87 10.19 7.66 20.36; H88 9.35 5.07 17.81; H89 7.63 5.16 18.20; H90 8.76 4.42 19.34; C91 6.99 9.13 22.49; N92 7.13 8.02 21.59; C93 6.97 6.75 22.27; H94 7.73 9.09 23.31; H95 7.14 10.08 21.97; H96 5.99 9.15 22.96; H97 7.11 5.91 21.58; H98 5.96 6.65 22.71; H99 7.69 6.63 23.09; C100 9.56 10.34 18.51; N101 8.32 9.90 19.09; C102 7.38 10.99 19.23; H103 10.25 9.50 18.38; H104 10.07 11.10 19.13; H105 9.40 10.79 17.52; H106 6.41 10.63 19.60; H107 7.73 11.76 19.94; H108 7.19 11.49 18.27; C109 5.51 8.57 17.37; N110 5.81 7.80 18.56; C111 4.65 7.08 19.03; H112 6.39 9.12 17.03; H113 5.18 7.92 16.54; H114 4.71 9.30 17.55; H115 4.89 6.51 19.93; H116 3.82 7.76 19.27; H117 4.28 6.38 18.27", "saddle 1": "Ge42 7.18 7.00 14.08; Ge47 9.94 9.74 14.06; Ge50 8.96 7.94 15.55; Ge53 10.89 6.13 15.22; H74 8.10 9.00 16.42; Hf81 7.76 8.60 18.66; C82 10.55 7.86 18.19; N83 9.25 7.30 17.84; C84 9.13 5.87 18.10; H85 10.85 7.59 19.21; H86 11.36 7.56 17.51; H87 10.51 8.96 18.15; H88 9.52 5.26 17.29; H89 8.07 5.61 18.21; H90 9.66 5.59 19.02; C91 8.76 9.56 21.47; N92 8.35 8.49 20.59; C93 8.45 7.21 21.27; H94 9.78 9.41 21.84; H95 8.73 10.52 20.95; H96 8.11 9.63 22.36; H97 8.17 6.39 20.61; H98 7.80 7.16 22.15; H99 9.48 7.01 21.61; C100 8.33 11.62 17.74; N101 7.62 10.61 18.47; C102 6.60 11.19 19.33; H103 9.05 11.17 17.04; H104 8.89 12.30 18.40; H105 7.65 12.25 17.15; H106 6.06 10.40 19.88; H107 7.03 11.87 20.08; H108 5.85 11.75 18.76; C109 5.01 8.25 17.63; N110 5.97 7.65 18.53; C111 5.35 6.64 19.36; H112 5.47 9.03 17.01; H113 4.58 7.50 16.94; H114 4.17 8.71 18.17; H115 6.08 6.17 20.02; H116 4.54 7.06 19.98; H117 4.90 5.84 18.74", "saddle 2": "Ge42 7.16 7.00 14.11; Ge47 9.97 9.79 14.08; Ge50 9.06 7.91 15.44; Ge53 10.88 6.10 15.15; H74 7.88 9.70 16.44; Hf81 7.52 9.17 18.32; C82 10.47 8.32 17.82; N83 9.15 7.81 17.42; C84 8.94 6.45 17.93; H85 10.60 8.18 18.90; H86 11.29 7.80 17.30; H87 10.54 9.39 17.61; H88 9.73 5.76 17.63; H89 7.98 6.06 17.57; H90 8.92 6.47 19.02; C91 9.42 10.42 20.38; N92 8.61 9.26 20.06; C93 8.81 8.23 21.05; H94 10.50 10.17 20.40; H95 9.28 11.21 19.63; H96 9.17 10.84 21.36; H97 8.15 7.38 20.88; H98 8.59 8.60 22.06; H99 9.85 7.85 21.07; C100 7.40 12.33 18.02; N101 6.83 11.10 18.49; C102 5.83 11.35 19.52; H103 8.12 12.12 17.22; H104 7.92 12.89 18.81; H105 6.64 13.01 17.60; H106 5.41 10.41 19.89; H107 6.26 11.88 20.39; H108 5.00 11.96 19.14; C109 4.86 8.25 17.66; N110 5.98 7.88 18.50; C111 5.63 6.82 19.41; H112 5.13 9.07 16.98; H113 4.52 7.42 17.04; H114 4.00 8.60 18.25; H115 6.49 6.51 20.01; H116 4.83 7.12 20.10; H117 5.27 5.93 18.87", "the path's end": "Ge42 7.16 6.99 14.11; Ge47 9.96 9.82 14.07; Ge50 9.09 7.91 15.37; Ge53 10.85 6.10 15.19; H74 7.99 10.71 16.56; Hf81 7.57 10.06 18.29; C82 10.35 8.48 17.76; N83 8.98 8.17 17.30; C84 8.57 6.90 17.93; H85 10.36 8.53 18.85; H86 11.08 7.72 17.45; H87 10.67 9.45 17.38; H88 9.28 6.09 17.72; H89 7.58 6.61 17.58; H90 8.52 7.04 19.01; C91 10.07 11.28 19.43; N92 8.95 10.42 19.73; C93 8.77 10.19 21.14; H94 11.04 10.80 19.64; H95 10.07 11.55 18.37; H96 10.03 12.21 20.01; H97 7.87 9.60 21.33; H98 8.68 11.13 21.70; H99 9.62 9.63 21.58; C100 6.75 12.92 18.81; N101 6.24 11.57 18.79; C102 4.85 11.54 19.14; H103 7.82 12.95 18.58; H104 6.60 13.40 19.79; H105 6.25 13.56 18.06; H106 4.47 10.51 19.13; H107 4.68 11.94 20.15; H108 4.23 12.14 18.46; C109 5.50 8.50 17.28; N110 6.18 8.63 18.54; C111 5.57 7.88 19.61; H112 6.03 9.07 16.49; H113 5.46 7.46 16.92; H114 4.48 8.89 17.31; H115 6.09 8.07 20.55; H116 4.51 8.13 19.74; H117 5.62 6.79 19.41"}, "notes_on_the_results": {"doubts": ["Another proposed path, which might be lower, came to nothing in DFT. The path has a hump, at which no saddle was found."]}, "run_times": ["search for the step's paths with the learned potential PET-MAD and D3(BJ) (117 atoms): 10,441 s on 16 vCPUs (AMD EPYC).", "first guesses at the step's saddles with the learned potential PET-MAD and D3(BJ) (117 atoms): 697 s on 16 vCPUs (AMD EPYC).", "searches for saddles and their ends with a learned potential, and not DFT, 2 runs (117 atoms): 3 to 130 s each on one shared H100.", "relaxations with a learned potential, and not DFT, 2 runs (88 to 117 atoms): 13 to 36 s each on one shared H100.", "checks of the proposed structures with the learned potential PET-MAD and D3(BJ), 2 runs (117 atoms): 41 to 323 s each on 8 vCPUs (AMD EPYC, Intel Xeon).", "r²SCAN+rVV10 relaxation in our DFT code, with the learned potential PET-MAD choosing the steps, 9 runs (80 to 117 atoms): 62 to 411 s each on 16 vCPUs (AMD EPYC, Intel Xeon, Intel Xeon 6975P-C).", "r²SCAN+rVV10 single point in our DFT code, with a search for lower electronic states, 14 runs (80 to 117 atoms): 155 to 478 s each on 16 vCPUs (AMD EPYC, Intel Xeon).", "r²SCAN+rVV10 relaxation of a molecule in our DFT code, with the learned potential PET-MAD choosing the steps, 2 runs (29 to 37 atoms): 134 to 147 s each on 16 vCPUs (AMD EPYC, Intel Xeon).", "r²SCAN+rVV10 single point of a molecule in our DFT code, with a search for lower electronic states, 2 runs (29 to 37 atoms): 45 to 387 s each on 16 vCPUs (AMD EPYC, Intel Xeon).", "r²SCAN+rVV10 search for saddles and their ends in our DFT code, with the learned potential PET-MAD choosing the steps (117 atoms): 9,076 s on 16 vCPUs (AMD EPYC).", "search for the lowest product with the learned potential PET-MAD and D3(BJ) (117 atoms): 559 s on 16 vCPUs (AMD EPYC).", "rev-vdW-DF2 single point in our DFT code, with a search for lower electronic states, 2 runs (80 to 88 atoms): 92 to 116 s each on 16 vCPUs (AMD EPYC, Intel Xeon).", "RPBE single point in our DFT code, with a search for lower electronic states, 2 runs (80 to 88 atoms): 74 to 105 s each on 16 vCPUs (AMD EPYC).", "HSE06-D3(BJ) single point in our DFT code, with a search for lower electronic states (88 atoms): 535 s on 16 vCPUs (AMD EPYC 9R45).", "ωB97M-V single point in our DFT code, with a search for lower electronic states (88 atoms): 4,174 s on 16 vCPUs (AMD EPYC).", "rev-vdW-DF2 single point of a molecule in our DFT code, with a search for lower electronic states, 2 runs (29 to 37 atoms): 27 to 29 s each on 16 vCPUs (AMD EPYC, Intel Xeon 6975P-C).", "RPBE single point of a molecule in our DFT code, with a search for lower electronic states, 2 runs (29 to 37 atoms): 17 to 30 s each on 16 vCPUs (AMD EPYC, Intel Xeon).", "HSE06-D3(BJ) single point of a molecule in our DFT code, with a search for lower electronic states (37 atoms): 12 s on one H200.", "ωB97M-V single point of a molecule in our DFT code, with a search for lower electronic states (37 atoms): 19 s on one H200.", "HSE06-D3(BJ) single point of a molecule in our DFT code, with a search for lower electronic states (29 atoms): 71 s on 16 vCPUs (Intel Xeon).", "ωB97M-V single point of a molecule in our DFT code, with a search for lower electronic states (29 atoms): 183 s on 16 vCPUs (Intel Xeon).", "HSE06-D3(BJ) single point in our DFT code, with a search for lower electronic states (80 atoms): 20 s on one H200.", "ωB97M-V single point in our DFT code, with a search for lower electronic states (80 atoms): 57 s on one H100.", "rev-vdW-DF2 single points on 5 structures in our DFT code, with a search for lower electronic states (117 atoms): 652 s on 16 vCPUs (AMD EPYC).", "RPBE single points on 5 structures in our DFT code, with a search for lower electronic states (117 atoms): 547 s on 16 vCPUs (AMD EPYC).", "HSE06-D3(BJ) single points on 5 structures in our DFT code, with a search for lower electronic states (117 atoms): 4,159 s on 16 vCPUs (AMD EPYC).", "a run of our DFT code that needed more memory (117 atoms): 4,256 s on 16 vCPUs (AMD EPYC).", "ωB97M-V single points on 5 structures in our DFT code, with a search for lower electronic states (117 atoms): 24,386 s on 32 vCPUs (Intel Xeon).", "r²SCAN+rVV10 force constants by finite differences in our DFT code, 8 runs (29 to 117 atoms): 239 to 3,960 s each on 16 vCPUs (AMD EPYC, Intel Xeon)."]}